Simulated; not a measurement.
{"formula": "RbCl2F7", "space_group": "P-1", "property": "relaxed structure and formation energy", "method": {"name": "r²SCAN", "program": "dft", "known_error": "On oxides and halides in our tests, it missed measured formation enthalpies by 0.07 eV per atom and volumes by 1% on average. Its competing phases and elements may have used any of our builds. Put on one zero, their energies agreed within 0.13 meV per atom in nine of ten, but about one magnetic run in fifty ended in another state."}, "notes": ["A learned potential took the relaxation's first steps, and DFT finished it. No distortion of lower symmetry was looked for, except any that an order of spins or orbitals brings, so the crystal may be unstable against one.", "The hull is built from a list of measured and predicted phases of these elements, in the same method. Most of those were relaxed by a learned potential and then loosely by DFT, which in a few left the potential's cell as it was.", "A label such as Cl1 counts that element's sites, in the structure's order.", "The formation energy is relative to bcc Rb, Cl₂ molecules and F₂ molecules.", "Our list of phases has no other structure of this formula, so none was compared.", "The gap of a halide in r²SCAN is typically 25 to 35% too narrow, by our tests."], "caution": "Some of these results are doubtful; see the notes after them.", "structure": {"cell": {"a": 7.726, "b": 7.152, "c": 7.917, "alpha": 110.82, "beta": 119.14, "gamma": 96.87}, "sites": [["Rb", "2i", 0.0795, 0.2912, 0.2918], ["Cl", "2i", 0.248, 0.3211, 0.8485], ["Cl", "2i", 0.4538, 0.9206, 0.6596], ["F", "2i", 0.1366, 0.4318, 0.9739], ["F", "2i", 0.1801, 0.77, 0.5216], ["F", "2i", 0.2342, 0.1188, 0.9253], ["F", "2i", 0.2516, 0.5272, 0.7711], ["F", "2i", 0.2682, 0.9447, 0.2028], ["F", "2i", 0.3883, 0.193, 0.6851], ["F", "2i", 0.4969, 0.6856, 0.6158]], "relaxed_in": "r²SCAN", "before_relaxation": {"source": "a guess, made by putting other elements into another crystal's structure, and relaxing or resizing it with learned potentials", "space_group": "P-1", "cell": {"a": 7.586, "b": 7.589, "c": 7.954, "alpha": 112.06, "beta": 117.68, "gamma": 96.63}, "sites": [["Rb", "2i", 0.0452, 0.2929, 0.254], ["Cl", "2i", 0.2454, 0.2969, 0.8409], ["Cl", "2i", 0.456, 0.902, 0.6572], ["F", "2i", 0.1036, 0.4075, 0.9332], ["F", "2i", 0.1817, 0.7715, 0.5424], ["F", "2i", 0.2291, 0.1307, 0.9474], ["F", "2i", 0.2523, 0.4692, 0.7392], ["F", "2i", 0.2688, 0.9827, 0.2325], ["F", "2i", 0.4295, 0.1812, 0.7341], ["F", "2i", 0.4857, 0.6714, 0.583]]}}, "values": {"formation_energy_eV_per_atom": -1.194, "energy_above_hull_meV_per_atom": 3, "cohesive_energy_eV_per_atom": 2.14, "band_gap_eV": 3.34, "gap_is_direct": true, "least_direct_gap_eV": 3.34, "density_g_per_cm3": 2.88, "volume_Å3_per_atom": 16.67, "magnetic_order": "none", "dimensions_of_bonding": 3, "is_polar": false, "nearest_neighbours_Å": {"Cl–F": 1.67, "Rb–F": 2.84}, "neighbours": {"Rb": "11 F at 2.84 to 3.26 Å [1 more F at 3.39 Å]", "Cl1 and Cl2": "4 F (3 at 1.67 to 1.79 and 1 at 2.04 to 2.11 Å)", "F1": "1 Cl at 1.67 Å and 1 Rb at 3.21 Å", "F2, F4, F5 and F7": "1 Cl at 1.70 to 1.79 Å and 2 Rb at 2.91 to 3.09 Å", "F3": "1 Cl at 1.77 Å and 1 Rb at 2.84 Å", "F6": "2 Cl at 2.04 and 2.11 Å (123° apart) and 1 Rb at 3.26 Å"}, "lowest_mixture_of_other_formulas": [{"formula": "RbClF4", "space_group": "C2/c", "share_of_atoms": 0.6, "formation_energy_eV_per_atom": -1.547, "structure_is_from": "Alexandria"}, {"formula": "ClF3", "space_group": "P2_1/c", "share_of_atoms": 0.4, "formation_energy_eV_per_atom": -0.67, "structure_is_from": "the Materials Project"}], "energy_above_that_mixture_meV_per_atom": 3}, "notes_on_the_results": {"notes": ["The crystal's relaxation moved far from the starting structure.", "Through its 4 F, each Cl shares a corner with 1 Cl (Cl–F–Cl 123°). That count leaves out Rb.", "No moments survive from a start with parallel spins.", "The band gap is direct, at the zone-boundary point k = (0.5, 0.5, −0.5). The valence bands are as high at a point near k = (0.55, 0.19, −0.48), to within 0.01 eV. Here k is in the reciprocal axes of the conventional cell."]}, "run_times": {"relaxation_and_ground_state": ["The learned potential PET-MAD, first guess at the structure, which DFT may not use (20 atoms): 20 s on 4 vCPUs (AMD EPYC).", "r²SCAN single point, 2 runs (20 atoms): 10 s (3×3×3 k-mesh, spin-polarised) and 22 s (150 k-points) on 16 vCPUs (Intel Xeon).", "r²SCAN relaxation (20 atoms, 3×3×3 k-mesh, 23 steps): 32 s on 16 vCPUs (Intel Xeon).", "r²SCAN single point with band energies, 2 runs (20 atoms, 36 k-points): 11 s (bands at 126 k-points) and 12 s (bands at 23 k-points) on 16 vCPUs (Intel Xeon).", "Together these used 25 vCPU-minutes."]}}